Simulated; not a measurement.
{"formula": "Y4RhPt3", "space_group": "Pmm2", "property": "surface energy and work function", "of": {"face": "(0 1 0)", "terminations": ["Y2Pt2, with Y2RhPt at 2.19 Å beneath it as cut", "Y2RhPt, with Y2Pt2 at 2.19 Å beneath it as cut"]}, "method": {"name": "r²SCAN on a slab", "program": "dft", "known_error": "In our r²SCAN tests, work functions were 0.2 eV too low on average and up to 0.7 (37 faces of 16 crystals), and five elements' mean surface energies within 21% of measurement; compounds' are untested."}, "notes": ["The surface stress is rough: in our test on one face of a metal, it went from 0.8 to 1.9 N/m with the mesh and the thickness.", "The cut breaks 15.0 Y–Pt (2.94 to 2.96 Å), 7.5 Y–Y (3.62 to 3.69 Å), 5.0 Y–Rh (2.94 Å), 2.5 Pt–Pt (2.85 Å) and 2.5 Rh–Pt (2.86 Å) bonds per nm², for the two new faces together.", "The slab's two sides differ, so its energy and stress are their means, and any pair of numbers is in the order of the terminations.", "The slab is bare and stoichiometric. A learned potential (PET-OMat) chose its cut and starting positions, from which r²SCAN relaxed it, with its middle held. A reconstruction may have been missed, and no other thickness was tried.", "The values leave out spin–orbit coupling."], "structure": {"cell": {"a": 3.788, "b": 4.374, "c": 10.559}, "sites": [["Y", "1a", 0, 0, 0], ["Y", "1b", 0, 0.5, 0.2845], ["Y", "1c", 0.5, 0, 0.5091], ["Y", "1d", 0.5, 0.5, 0.7826], ["Rh", "1a", 0, 0, 0.7341], ["Pt", "1b", 0, 0.5, 0.5602], ["Pt", "1c", 0.5, 0, 0.2313], ["Pt", "1d", 0.5, 0.5, 0.0587]], "relaxed_in": "r²SCAN", "starting_structure": "a calculated one from the Alexandria database", "slab": {"atoms": 24, "thickness_A": 13.1, "surface_cell": {"a": 3.79, "b": 10.56, "gamma": 90.0}}}, "values": {"mean_surface_energy_J_per_m2": 1.42, "work_function_eV": [3.47, 3.49], "mean_tensile_surface_stress_averaged_over_directions_N_per_m": 1.3, "outer_atoms_move_out_from_slab_middle_A": [{"Y": -0.13, "Pt": -0.09}, {"Y": -0.09, "Rh": -0.13, "Pt": -0.07}]}, "ground_state": {"method": "r²SCAN", "program": "dft", "energy_above_hull_meV_per_atom": 21, "magnetic_order": "none"}, "run_times": {"this_property": ["The learned potential PET-OMat, first guess at the structure, which DFT may not use (8 atoms): 8 s on 4 vCPUs (AMD EPYC).", "The learned potential PET-OMat, screening and relaxations of candidate slabs, 3 runs (at most 112 atoms): from 24 s (1 face) to 2.4 min (13 faces) on 16 vCPUs, summing to 3.5 min.", "r²SCAN relaxation in a fixed cell, 5 runs (cell with vacuum): from 13 s (8 atoms, 90 k-points, 4 steps) to 3.4 min (48 atoms, 20 k-points, 5 steps) on 16 vCPUs (Intel Xeon), summing to 7.6 min.", "r²SCAN single point, 2 runs (8 atoms, 195 k-points, cell with vacuum): 66 to 69 s each on 4 vCPUs (Intel Xeon).", "r²SCAN single point, 7 runs: from 16 s (8 atoms, 1,365 k-points) to 2.5 min (48 atoms, 40 k-points, cell with vacuum) on 16 vCPUs (Intel Xeon), summing to 7.6 min.", "Together these used 5.2 vCPU-hours.", "These runs were for 5 cuts of its faces together."]}}